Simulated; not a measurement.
{"formula": "CsRu2O8", "space_group": "R-3m", "property": "orbital make-up of the electronic states", "method": {"name": "r²SCAN, with Löwdin's projections of the states", "program": "our DFT code", "known_error": "In our tests on 61 crystals, our DFT code and VASP agreed within 0.05 eV on a centre and 1 point on a share nine times in ten, but another choice of orbitals often changes a share by 10 to 60% of itself, and typically moves a centre by 0.1 eV, or by 0.3 for an early metal's d and 0.7 for a metal's p."}, "notes": ["Our DFT code projects the states on free atoms' orbitals, made orthogonal by Löwdin's method, and our own script averages over energy, so counts and shares are approximate.", "A shell's centre is the mean energy of the middle 80% of its filled states, over all its element's atoms, and its marks are the means around their 10% and 90% points. Its count includes its share of the bonds, so a formally empty shell has one too.", "What a shell has below the lowest energy that is counted, as in the 2s bands of N, O and F, is left out, so its count can be short.", "Energies are from the Fermi level, and states are counted down to −12 eV, or −17 for Cs 5p. A shell may have gaps between its marks, so its centre is a mean and needn't be a level. Weight in a distant band can pull a mark far out, and the centre too.", "Densities of states are of both spins, and are converged to about 5%, except beside narrow peaks and in dips. Those at the Fermi level are averaged over about 0.1 eV, so beside a steep edge they take in its tail.", "The empty d shell of Cs isn't projected on, though those of Ca, Sr and Ba are. So the other atoms' figures take in part of that weight, and can read up to about a fifth higher than they would beside one of those three.", "The rest of the states lies in shells that aren't named, such as most elements' outer s, or in no orbital, as between the atoms. Most metals' empty p shells aren't projected on, so their neighbours' counts and shares take in part of that weight.", "These states are calculated without spin–orbit coupling, which would split Cs 5p.", "The remaining notes are on the crystal's structure and ground state.", "Without a U, r²SCAN can turn an insulating oxide or halide with moments into a metal.", "r²SCAN can give a metal moments that are too large, or that the real one lacks, and can choose the wrong order."], "values": {"filled_shells": {"Cs 5p": {"electrons_per_atom": 6.0, "centre_eV": -7.52, "lower_mark_eV": -8.2, "upper_mark_eV": -6.7}, "Ru 4d": {"electrons_per_atom": 5.1, "centre_eV": -7.34, "lower_mark_eV": -7.9, "upper_mark_eV": -6.3}, "O 2p": {"electrons_per_atom": 4.6, "centre_eV": -4.4, "lower_mark_eV": -7.5, "upper_mark_eV": -3.0}}, "states_at_the_fermi_level_per_eV_per_atom": 0.64, "mean_states_per_eV_per_atom_in_ranges_from_the_fermi_level": {"−1.5 to 0 eV": 0.057, "−0.3 to 0 eV": 0.29, "0 to 0.3 eV": 0.93, "0 to 1.5 eV": 0.43}, "shares_at_the_fermi_level_percent": {"O 2p": 60, "Ru 4d": 36, "the rest": 4}, "states_at_the_fermi_level_per_eV_per_atom_of_its_element": {"Ru 4d": 1.27, "O 2p": 0.53}}, "structure": {"cell": {"a": 5.832, "c": 20.975}, "sites": [["Cs", "3a", 0, 0, 0], ["Ru", "6c", 0, 0, 0.2302], ["O", "6c", 0, 0, 0.1488], ["O", "18h", 0.158, 0.842, 0.2585]], "relaxed_in": "r²SCAN", "starting_structure": "a calculated one from the Alexandria database"}, "ground_state": {"method": "r²SCAN", "program": "our DFT code", "energy_above_hull_meV_per_atom": 26, "magnetic_order": "ferromagnetic"}, "notes_on_the_results": {"notes": ["Within 1.5 eV of the Fermi level the density of states, per eV and atom and averaged over about 0.1 eV, is highest (1.09) at +0.20 eV. It stays above half of that from −0.08 to +0.72 eV. Unaveraged, it is under 0.002, as in a gap or a very light band, from about −2.77 to −0.17 eV.", "The remaining notes are on the crystal's structure and ground state.", "The crystal's relaxation began in space group C2/m with 11 atoms in the primitive cell, and ended within 0.03 Å of the higher symmetry of space group R-3m.", "The ground state's Fermi level lies about 0.2 eV above a gap of about 2.6 eV, with 1 electron between them for every 11 atoms."]}, "run_times": {"this_property": ["Our DFT code, r²SCAN single point with density of states (11 atoms, 320 k-points, 2,250-point k-mesh for the density of states, spin-polarised): 2.1 min on 16 vCPUs (Intel Xeon)."]}}